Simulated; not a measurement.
{"formula": "HfRh3H", "space_group": "Pm-3m", "property": "band gap", "method": {"name": "HSE06, without phonons or spin–orbit coupling", "program": "dft", "known_error": "In our tests HSE06 closed several narrow gaps, of up to 0.3 eV, and an optical one of 0.75 eV. A zero can also be false where the real crystal has a lower symmetry."}, "values": {"band_gap_eV": 0.0}, "structure": {"cell": {"a": 3.958}, "sites": [["Hf", "1a", 0, 0, 0], ["Rh", "3c", 0, 0.5, 0.5], ["H", "1b", 0.5, 0.5, 0.5]], "relaxed_in": "r²SCAN", "starting_structure": "a calculated one, made by putting other elements into a structure from the Materials Project or the Crystallography Open Database and relaxing it with the learned potential PET-OMat"}, "ground_state": {"method": "r²SCAN", "program": "dft", "energy_above_hull_meV_per_atom": 0, "band_gap_eV": 0.0, "band_gap_with_spin_orbit_eV": 0.0, "magnetic_order": "none"}, "run_times": {"this_property": ["HSE06 single point with band energies (5 atoms, 256 k-points, bands at 6 k-points): 13 s on 16 vCPUs (Intel Xeon).", "HSE06 single point (5 atoms, 256 k-points): 11 s on 16 vCPUs (Intel Xeon).", "Together these used 6.4 vCPU-minutes."]}}